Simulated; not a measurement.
{"series": "adsorption of a growth species, as the reaction changes (crystal: GaN; face: (000-1)-2×2 with metal adatoms; cover: none)", "what_changes": "the reaction", "about": "These values are gathered from the members' own records, and the series may have further members that aren't given here. A pair of members is compared in the methods that have both. The methods disagree on it if two put it in opposite orders, each by more than any stated margin, and it's otherwise too close to tell if one is within that margin. Signs are counted likewise. A percentage is null where the mean size is within the margin. Agreement between methods doesn't show that they're right.", "quantities": [{"quantity": "the adsorption energy, in eV", "methods_and_checks": ["Plane-wave PAW DFT on slabs in the DFT code, with no zero-point terms. A learned potential proposed the structures, r²SCAN+rVV10 converged them, and any other method is a single point on those. This sort of step hasn't been checked against measurements. Where 17 of our saddles' energies from the gas were set against experiments, mostly for small molecules on silicon and metals, r²SCAN+rVV10 was off by 0.38 eV on average (70% of their mean size), and too low in 16. On the same structures the error was 0.30 eV (55%) in rev-vdW-DF2, 0.28 eV (51%) in RPBE. RPBE has no dispersion term, so can put a state that dispersion binds, as it does a large adsorbed molecule, far too high. The methods' agreement is therefore also counted without it."], "members": [{"member": "AlCH₃(g) → AlCH₃*", "note": "Its own record lists a doubt. It opens a bond of the surface's as it binds.", "r²SCAN+rVV10": -5.32, "HSE06-D3(BJ)": -5.5, "rev-vdW-DF2": -5.01, "RPBE": -4.52}, {"member": "GaCH₃(g) → GaCH₃*", "note": "Its own record lists a doubt. It opens a bond of the surface's as it binds.", "r²SCAN+rVV10": -3.6, "HSE06-D3(BJ)": -3.85, "rev-vdW-DF2": -3.35, "RPBE": -2.82}, {"member": "GaCl(g) → GaCl*", "note": "Its own record lists a doubt. It opens a bond of the surface's as it binds.", "r²SCAN+rVV10": -2.55, "HSE06-D3(BJ)": -2.86, "rev-vdW-DF2": -2.27, "RPBE": -1.81}, {"member": "GaH(g) → GaH*", "note": "Its own record lists a doubt. It opens a bond of the surface's as it binds.", "r²SCAN+rVV10": -3.63, "HSE06-D3(BJ)": -3.83, "rev-vdW-DF2": -3.37, "RPBE": -2.92}, {"member": "InCH₃(g) → InCH₃*", "note": "Its own record lists a doubt. It opens a bond of the surface's as it binds.", "r²SCAN+rVV10": -3.14, "HSE06-D3(BJ)": -3.36, "rev-vdW-DF2": -2.89, "RPBE": -2.26}], "agreement": {"margin": 0.03, "all methods but RPBE": {"on_each_member's_sign": {"agree": 5, "disagree": 0}, "on_each_pair's_order": {"agree": 9, "disagree": 0, "too_close_to_tell": 1}}, "all methods": {"on_each_member's_sign": {"agree": 5, "disagree": 0}, "on_each_pair's_order": {"agree": 9, "disagree": 0, "too_close_to_tell": 1}}, "HSE06-D3(BJ) against r²SCAN+rVV10": {"on_each_member's_sign": {"agree": 5, "disagree": 0}, "on_each_pair's_order": {"agree": 9, "disagree": 0, "too_close_to_tell": 1}, "mean_difference": -0.232, "mean_absolute_difference_as_percent_of_the_mean_size": 6.4, "mean_absolute_difference_in_changes_between_members_as_percent_of_their_mean_size": 5.1}, "rev-vdW-DF2 against r²SCAN+rVV10": {"on_each_member's_sign": {"agree": 5, "disagree": 0}, "on_each_pair's_order": {"agree": 9, "disagree": 0, "too_close_to_tell": 1}, "mean_difference": 0.27, "mean_absolute_difference_as_percent_of_the_mean_size": 7.4, "mean_absolute_difference_in_changes_between_members_as_percent_of_their_mean_size": 2.5}, "RPBE against r²SCAN+rVV10": {"on_each_member's_sign": {"agree": 5, "disagree": 0}, "on_each_pair's_order": {"agree": 9, "disagree": 0, "too_close_to_tell": 1}, "mean_difference": 0.782, "mean_absolute_difference_as_percent_of_the_mean_size": 21.4, "mean_absolute_difference_in_changes_between_members_as_percent_of_their_mean_size": 6.6}}}]}